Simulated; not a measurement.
{"formula": "Cs2NiRh2Se4", "space_group": "Fmmm", "property": "altermagnetism and spin splitting", "method": {"name": "r²SCAN+rVV10", "program": "dft", "known_error": "Its classing of a given order agreed with a second analysis for all 137 antiferromagnets in our tests, so it is as sure as the calculated order and structure."}, "notes": ["The remaining notes are on the crystal's structure and ground state.", "Without a U, the gap in r²SCAN+rVV10 of a compound with moments on an open d shell can be several times too narrow.", "r²SCAN+rVV10 can choose the wrong magnetic order, or give one to a crystal that really has none."], "caution": "The crystal's structure or ground state is in some doubt; see the notes after the results.", "values": {"is_altermagnet": false, "largest_spin_moment_within_a_sphere_μB": 0.65, "best_other_order_less_best_altermagnet_meV_per_magnetic_atom": -75}, "structure": {"cell": {"a": 6.275, "b": 10.574, "c": 14.701}, "sites": [["Cs", "8i", 0, 0, 0.3424], ["Ni", "4a", 0, 0, 0], ["Rh", "8e", 0.25, 0.25, 0], ["Se", "16m", 0, 0.1595, 0.1096]], "relaxed_in": "r²SCAN+rVV10", "starting_structure": "a calculated one from the Open Quantum Materials Database"}, "ground_state": {"method": "r²SCAN+rVV10", "program": "dft", "energy_above_hull_meV_per_atom": 17, "magnetic_order": "antiferromagnetic"}, "notes_on_the_results": {"notes": ["In the calculated order, spins are parallel out to 3.14 Å, and opposed in all of the Rh–Rh pairs at 5.29 Å and in all at 6.15 Å. The real crystal's pattern can be another.", "It isn't an altermagnet, since a translation takes one spin's atoms to the other's, which makes the two spins' bands the same at every k-point. Of the orders that were searched, the best altermagnet lies 75 meV per Rh higher. That compares the best order of each sort on the structure and k-points of the search's rougher runs, and so leaves out what each gains by relaxing.", "The remaining notes are on the crystal's structure and ground state.", "The ground state leaves out spin–orbit coupling, which is strong on Rh, and can change or remove the moments, and with them the order and any gap."]}}